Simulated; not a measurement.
{"formula": "W8Mo", "space_group": "I4/mmm", "property": "Bader charges", "method": {"name": "r²SCAN, with Bader's analysis of the density", "program": "our DFT code", "known_error": "In our tests on over 100 crystals, our DFT code's and VASP's mean charges of an element differed by 0.01 e in the median, and by about 0.3 e at most, in perchlorates, where our DFT code's match a calculation with all the electrons."}, "notes": ["A Bader charge is not an oxidation state: in a salt it's usually smaller, and in an alloy it also counts how the atoms share the space.", "Our own script averages the atoms' charges, and gives any maximum of the density on a bond between two like atoms of a non-metal or metalloid to those atoms.", "Electrons between the atoms, as in an electride, count as an atom's unless the density has a maximum there.", "The values leave out spin–orbit coupling."], "values": {"mean_charges_e": {"W": -0.02, "Mo": 0.13}, "mean_basin_volumes_Å3": {"W": 16.0, "Mo": 14.8}}, "structure": {"cell": {"a": 9.503, "c": 3.167}, "sites": [["W", "8h", 0.3334, 0.3334, 0], ["W", "8i", 0.3333, 0, 0], ["Mo", "2a", 0, 0, 0]], "relaxed_in": "r²SCAN", "starting_structure": "a calculated one from the Alexandria database"}, "ground_state": {"method": "r²SCAN", "program": "our DFT code", "energy_above_hull_meV_per_atom": 8, "magnetic_order": "none"}, "run_times": {"this_property": ["Our DFT code, r²SCAN single point with Bader charges (9 atoms, 648 k-points): 45 s on 4 vCPUs (AMD EPYC)."]}}